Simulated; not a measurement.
{"formula": "Cr3Ge", "space_group": "Pm-3n", "property": "a calculation that gave no result", "of": {"calculation": "magnetocrystalline anisotropy", "settings": {"functional": "r2SCAN", "self-consistent": false}}, "method": {"name": "magnetocrystalline anisotropy, for the crystal as relaxed in r²SCAN", "program": "dft"}, "notes": ["The remaining notes are on the crystal's structure and ground state.", "r²SCAN puts the magnetic metals Cr, Fe and Co too low in energy beside many of their compounds, so one that has been made can seem unstable, most of all where that element is among its competing phases.", "r²SCAN can give a metal moments that are too large, or that the real one lacks, and can choose the wrong order."], "caution": "The crystal's structure or ground state is in some doubt; see the notes after the results.", "structure": {"cell": {"a": 4.676}, "sites": [["Cr", "6c", 0.25, 0, 0.5], ["Ge", "2a", 0, 0, 0]], "relaxed_in": "r²SCAN", "starting_structure": "a calculated one from the Materials Project"}, "ground_state": {"method": "r²SCAN", "program": "dft", "energy_above_hull_meV_per_atom": 37, "magnetic_order": "antiferromagnetic"}, "notes_on_the_results": {"notes": ["The anisotropy is not settled, since the spins' response to spin–orbit coupling comes out unstable. An unstable response may be the method's fault, or the calculated collinear order may be no minimum.", "The remaining notes are on the crystal's structure and ground state.", "In its magnetic order, a distortion strains the crystal by up to 0.8% and shifts atoms by up to 0.01 Å, which is averaged out in the structure that is given."]}, "run_times": {"this_calculation": ["r²SCAN single point with force-theorem magnetic anisotropy, stopped by an error, 3 runs (8 atoms, 500 k-points, spin-polarised): 20 to 53 s each on 16 vCPUs (AMD EPYC), summing to 98 s."]}}